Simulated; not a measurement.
{"formula": "La2Ag4InAl3", "space_group": "P-4m2", "property": "electric field gradients and quadrupole couplings", "method": {"name": "r²SCAN", "program": "dft", "known_error": "In our tests on 74 crystals, 83 quadrupole couplings of various elements lay typically 10% from the measured ones, and within 25% four times in five, though small ones can be far off."}, "notes": ["The gradients are for atoms at rest. Vzz is the tensor's principal value of largest size. A coupling is the size of eQVzz/h, for the isotope's tabulated quadrupole moment Q (Stone, IAEA, INDC(NDS)-0833, 2021). A site's number counts its element's sites in the structure's order.", "Spin–orbit coupling is left out, which can move the gradients at and beside In. In our tests it moved some heavy elements' by next to nothing, and Bi's in Bi₂Se₃ by over half."], "caution": "Some of these results are doubtful; see the notes after them.", "structure": {"cell": {"a": 4.473, "c": 11.054}, "sites": [["La", "2g", 0, 0.5, 0.2435], ["Ag", "1a", 0, 0, 0], ["Ag", "1b", 0.5, 0.5, 0], ["Ag", "2g", 0, 0.5, 0.6435], ["In", "1c", 0.5, 0.5, 0.5], ["Al", "1d", 0, 0, 0.5], ["Al", "2g", 0, 0.5, 0.8748]], "relaxed_in": "r²SCAN", "starting_structure": "a calculated one from the Alexandria database"}, "values": {"sites": {"La": {"Vzz_1e21_V_per_m2": 5.46, "asymmetry": 0.1, "isotope": "139La", "quadrupole_coupling_size_MHz": 27.2, "highest_NQR_line_MHz": 5.82}, "Ag1": {"Vzz_1e21_V_per_m2": -2.66, "asymmetry": 0.0}, "Ag2": {"Vzz_1e21_V_per_m2": -2.56, "asymmetry": 0.0}, "Ag3": {"Vzz_1e21_V_per_m2": 0.4, "asymmetry": 0.14}, "In": {"Vzz_1e21_V_per_m2": -6.36, "asymmetry": 0.0, "isotope": "115In", "quadrupole_coupling_size_MHz": 119, "highest_NQR_line_MHz": 19.8}, "Al1": {"Vzz_1e21_V_per_m2": -1.42, "asymmetry": 0.0, "Vzz_axis": "along c", "isotope": "27Al", "quadrupole_coupling_size_MHz": 5.02, "highest_NQR_line_MHz": 1.51}, "Al2": {"Vzz_1e21_V_per_m2": 0.27, "asymmetry": 0.01, "Vzz_axis": "along c (towards a neighbouring Ag)", "isotope": "27Al", "quadrupole_coupling_size_MHz": 0.964, "highest_NQR_line_MHz": 0.289}}}, "ground_state": {"method": "r²SCAN", "program": "dft", "energy_above_hull_meV_per_atom": 51, "magnetic_order": "none"}, "notes_on_the_results": {"notes": ["By Löwdin's projections, Al1's p orbital along the axis of Vzz holds 0.91 electrons, and the two across it 0.74 each on average; Al2's p orbital along the axis of Vzz holds 0.85 electrons, and the two across it 0.88 each on average. These counts move charge from anions to cations, so they compare only between sites with like neighbours, and to about 0.03 electron. In our tests an imbalance of under 0.2 electron followed the gradient poorly.", "At La, Ag1, Ag2, Ag3 and In, a coarser mesh of k-points may change the gradient by up to a quarter, or by 0.04 × 10²¹ V/m² where it is small."]}, "run_times": {"this_property": ["r²SCAN single point with electric field gradients (10 atoms, 1,690 k-points): 26 s on 16 vCPUs (AMD EPYC).", "r²SCAN single point with electric field gradients (10 atoms, 784 k-points): 56 s on 4 vCPUs (AMD EPYC).", "r²SCAN single point (10 atoms, 384 k-points): 32 s on 4 vCPUs (AMD EPYC).", "Together these used 13 vCPU-minutes."]}}